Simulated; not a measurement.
{"material": "ZrAg on ZnO(10-10)", "family": "contacts to zinc oxide and gallium oxide", "design": {"semiconductor": "ZnO", "face": "(10-10)", "contact": "ZrAg"}, "name": "ZrAg on ZnO(10-10)", "semiconductor": "ZnO", "semiconductor_face": "(10-10)", "contact": "ZrAg", "contact_structure": "relaxed from COD 1509569", "contact_space_group": "P4/nmm", "spin": "none, so any magnetic order is left out", "terminating_element": null, "segregated_element": null, "method": "Periodic cells of alternating semiconductor and contact, each with two interfaces and its own orientation of the contact, which takes the strain. The learned potential PET-MAD chose each cell's endings and arrangement. Our DFT code then relaxed all but the semiconductor's middle in r²SCAN (PAW, 480 eV). A barrier joins r²SCAN's Fermi level to the bulk's HSE06 band edges through the electrostatic potential in that middle, with spin–orbit coupling in the valence edge. It and the interface energy are means of the cell's two interfaces. The interface energy is against the bulk semiconductor and the strained contact, whose strain energy is the learned potential's, at the chemical potentials given, which are in the middle of any range that is left free, and against the pure element for any added atoms. That with no reservoir has each cell at the potentials that favour it least, of those that the two crystals allow. A relaxation has settled once its forces are under 0.12 eV/Å and the next step promises under 0.03 eV, or once they are under 0.35 eV/Å and two steps have gained under 0.03 eV.", "check_against_measurements": {"summary": "This method failed its comparison with measurements on such contacts. Against published electron barriers of 28 contacts on ZnO and β-Ga₂O₃, it was 0.57 eV off (root mean square), and 0.28 eV too low on average. The difference between two contacts was 0.75 eV off, which is worse than the 0.25 eV of predicting none, as it makes barriers vary with the metal far more than measured ones do. Compounds and interface energies are unchecked. That comparison came before the search was made to favour stoichiometric faces, and a rerun of most of its cases was still worse than predicting none. The calculated gaps of ZnO and β-Ga₂O₃ are only 2.50 and 4.19 eV, against a measured 3.35 (as quoted in Allen's thesis, University of Canterbury, 2008) and 4.88 (as quoted by Mock et al., Physical Review B 96, 245205, 2017), so hole barriers are probably too low. So these values are this method's, and aren't known to be a real contact's.", "properties": {}}, "notes": ["every interface is clean and at 0 K; the search lets the outer 3 to 4 Å of each crystal mix, which for a reactive metal can take up most or all of the contact, as that may be only 11 Å thick", "the search is short and can miss the lowest arrangement, and the barriers have no image lowering or band bending", "the k-mesh is shifted to leave out the zone's centre, so states at a band's very edge aren't sampled; a negative barrier means that the Fermi level lies in the band, and its size is rough", "VASP supplied the band edges' small steps from the k-mesh to the true extrema, and the spin–orbit shift", "in choosing the cells, any more or less O than a stoichiometric face has was priced at whichever end of the semiconductor's range of chemical potentials favours it least"], "caution": "Some of these results are doubtful; see the notes after them.", "electron_barrier_eV": -0.26, "hole_barrier_eV": 2.75, "hse06_band_gap_eV": 2.5, "interface_energy_J_per_m2": -3.61, "interface_energy_with_no_reservoir_J_per_m2": -2.41, "values_are": "means over the cells", "cells_without_a_result": 0, "barrier_standard_error_eV": 0.37, "barrier_standard_error_is": "from the difference between a cell's two interfaces", "chemical_potentials_against_the_elements_eV": {"Zn": -1.64, "O": -1.64, "Zr": -0.13, "Ag": -0.13}, "cells": [{"contact_face": "(001)", "contact_strains_percent": [6.3, -1.2], "area_angstrom2": 50.8, "formula": "Ag16O50Zn46Zr24", "electron_barrier_eV": -0.26, "hole_barrier_eV": 2.75, "interface_energy_J_per_m2": -3.61, "rough_electron_barriers_at_the_semiconductors_upper_and_lower_faces_from_the_field_in_its_middle_eV": [-0.63, 0.12], "k_mesh": [6, 4, 1], "largest_force_eV_per_angstrom": 0.055, "relaxation_settled": true, "thickest_mixed_layer_angstrom": 2.3, "contact_atoms": 40, "contact_atoms_over_3.6_angstrom_from_the_semiconductors": 17, "structure_from_the_learned_potential": {"lattice_angstrom": [[0.0, 5.226, 0.0], [-9.716, 0.0, 0.0], [-2.966, -0.234, 38.23]], "species": ["Zr", "Zr", "Zr", "Zr", "O", "O", "O", "O", "Zr", "Zr", "Zn", "O", "Zr", "Zr", "Zn", "O", "O", "Zn", "Zn", "Zn", "Zn", "Zn", "Zn", "O", "O", "O", "O", "O", "O", "Zn", "Zn", "Zn", "Zn", "O", "Zn", "O", "Zn", "O", "Zn", "O", "Zn", "O", "Zn", "O", "Zn", "O", "Zn", "O", "Zn", "O", "Zn", "O", "Zn", "O", "Zn", "O", "Zn", "O", "Zn", "O", "Zn", "O", "Zn", "O", "Zn", "O", "Zn", "O", "Zn", "O", "Zn", "O", "Zn", "O", "Zn", "O", "Zn", "O", "Zn", "O", "Zn", "Zn", "Zn", "O", "O", "O", "Zn", "Zn", "O", "Zn", "O", "O", "Zn", "O", "O", "O", "Zn", "Zn", "O", "Zr", "Zr", "Zr", "Zn", "Zr", "O", "O", "Zn", "O", "Zr", "Zr", "Zr", "Zr", "Ag", "Ag", "Ag", "Ag", "Ag", "Ag", "Ag", "Ag", "Zr", "Zr", "Zr", "Zr", "Zr", "Zr", "Zr", "Zr", "Ag", "Ag", "Ag", "Ag", "Ag", "Ag", "Ag", "Ag"], "cartesian_positions_angstrom": [[-0.889, 0.574, -13.606], [-5.85, 0.923, -13.573], [-3.166, 3.649, -13.506], [-8.384, 3.3, -13.374], [-4.469, 5.0, -12.564], [-7.017, 4.704, -12.399], [-7.074, 2.099, -12.289], [-9.495, 4.587, -12.19], [-5.552, 3.455, -11.52], [-3.34, 1.186, -11.456], [-0.609, 2.007, -11.463], [-3.288, 3.277, -11.221], [-8.084, 0.631, -10.942], [-1.355, 4.42, -10.71], [-5.496, 0.491, -9.714], [-2.682, 0.331, -9.649], [-9.434, 5.082, -9.552], [-9.192, 2.8, -9.335], [-4.325, 3.131, -9.09], [-6.758, 2.476, -9.045], [-3.184, 0.074, -7.603], [-6.502, 5.269, -7.513], [-9.679, 5.182, -7.494], [-3.272, 3.292, -7.504], [0.01, 3.192, -7.473], [-6.514, 3.288, -7.26], [-1.583, 0.62, -6.631], [-4.789, 0.64, -6.584], [-8.115, 0.61, -6.528], [-1.646, 2.606, -6.595], [-8.146, 2.581, -6.432], [-4.856, 2.607, -6.438], [-4.85, 0.023, -4.673], [-4.853, 3.274, -4.632], [-1.621, 0.008, -4.689], [-1.623, 3.242, -4.732], [-8.098, 0.002, -4.634], [-8.105, 3.26, -4.624], [-6.478, 2.62, -3.74], [-6.478, 0.64, -3.74], [-3.239, 2.62, -3.74], [-3.239, 0.64, -3.74], [0.0, 2.62, -3.74], [0.0, 0.64, -3.74], [-3.239, 0.008, -1.87], [-3.239, 3.253, -1.87], [0.0, 0.008, -1.87], [0.0, 3.253, -1.87], [-6.478, 0.008, -1.87], [-6.478, 3.253, -1.87], [-4.858, 2.62, -0.935], [-4.858, 0.64, -0.935], [-1.619, 2.62, -0.935], [-1.619, 0.64, -0.935], [-8.097, 2.62, -0.935], [-8.097, 0.64, -0.935], [-1.619, 0.008, 0.935], [-1.619, 3.253, 0.935], [-8.097, 0.008, 0.935], [-8.097, 3.253, 0.935], [-4.858, 0.008, 0.935], [-4.858, 3.253, 0.935], [-3.239, 2.62, 1.87], [-3.239, 0.64, 1.87], [0.0, 2.62, 1.87], [0.0, 0.64, 1.87], [-6.478, 2.62, 1.87], [-6.478, 0.64, 1.87], [0.0, 0.008, 3.74], [0.0, 3.253, 3.74], [-6.478, 0.008, 3.74], [-6.478, 3.253, 3.74], [-3.239, 0.008, 3.74], [-3.239, 3.253, 3.74], [-1.613, 2.606, 4.609], [-1.613, 0.635, 4.675], [-8.103, 2.61, 4.632], [-8.099, 0.63, 4.704], [-4.861, 2.603, 4.624], [-4.861, 0.626, 4.714], [-1.549, 5.2, 6.5], [-8.13, 5.21, 6.545], [-4.874, 5.208, 6.569], [-1.586, 3.234, 6.506], [-8.134, 3.232, 6.54], [-4.873, 3.22, 6.563], [-3.205, 2.557, 7.282], [-6.522, 2.551, 7.342], [-3.196, 0.578, 7.399], [-0.021, 2.589, 7.453], [-6.506, 0.592, 7.513], [-9.712, 0.618, 7.562], [-2.708, 0.411, 9.263], [-6.618, 3.256, 9.314], [-3.0, 2.66, 9.31], [-0.092, 3.273, 9.365], [-6.859, 0.186, 9.408], [-0.009, 0.23, 9.537], [-4.915, 0.785, 10.028], [-4.827, 2.812, 10.207], [-8.254, 2.627, 10.548], [-1.712, 3.44, 10.768], [-8.104, 0.074, 11.629], [-4.064, 0.276, 11.841], [-2.684, 1.911, 11.966], [-0.141, 2.626, 12.024], [-6.258, 3.688, 12.505], [-2.24, 4.488, 12.591], [-0.959, 0.878, 12.87], [-3.651, 3.047, 13.521], [-8.781, 3.465, 13.658], [-6.451, 1.137, 13.658], [-1.398, 2.525, 15.266], [-8.82, 0.777, 15.194], [-6.199, 3.672, 15.182], [-3.923, 0.546, 15.071], [-8.693, 3.315, 16.617], [-6.318, 0.916, 16.621], [-3.816, 3.163, 16.578], [-1.481, -0.018, 16.396], [-1.411, 3.021, 18.232], [-8.757, 0.618, 18.177], [-6.27, 3.381, 18.176], [-3.825, 0.534, 18.13], [-8.697, 3.212, 20.085], [-6.288, 0.76, 20.051], [-3.841, 3.108, 20.056], [-1.43, 0.466, 20.081], [-1.394, 3.116, 21.728], [-8.697, 0.546, 21.669], [-6.252, 3.524, 21.656], [-3.907, 0.376, 21.608], [-8.652, 3.158, 23.068], [-6.277, 0.946, 23.081], [-3.852, 2.914, 23.017], [-1.484, 0.51, 23.006]]}, "structure_relaxed_in_r2scan": {"lattice_angstrom": [[0.0, 5.226, 0.0], [-9.716, 0.0, 0.0], [-2.918, -0.192, 38.258]], "species": ["Zr", "Zr", "Zr", "Zr", "O", "O", "O", "O", "Zr", "Zr", "Zn", "O", "Zr", "Zr", "Zn", "O", "O", "Zn", "Zn", "Zn", "Zn", "Zn", "Zn", "O", "O", "O", "O", "O", "O", "Zn", "Zn", "Zn", "Zn", "O", "Zn", "O", "Zn", "O", "Zn", "O", "Zn", "O", "Zn", "O", "Zn", "O", "Zn", "O", "Zn", "O", "Zn", "O", "Zn", "O", "Zn", "O", "Zn", "O", "Zn", "O", "Zn", "O", "Zn", "O", "Zn", "O", "Zn", "O", "Zn", "O", "Zn", "O", "Zn", "O", "Zn", "O", "Zn", "O", "Zn", "O", "Zn", "Zn", "Zn", "O", "O", "O", "Zn", "Zn", "O", "Zn", "O", "O", "Zn", "O", "O", "O", "Zn", "Zn", "O", "Zr", "Zr", "Zr", "Zn", "Zr", "O", "O", "Zn", "O", "Zr", "Zr", "Zr", "Zr", "Ag", "Ag", "Ag", "Ag", "Ag", "Ag", "Ag", "Ag", "Zr", "Zr", "Zr", "Zr", "Zr", "Zr", "Zr", "Zr", "Ag", "Ag", "Ag", "Ag", "Ag", "Ag", "Ag", "Ag"], "cartesian_positions_angstrom": [[-0.896, 0.622, -13.578], [-5.92, 0.881, -13.603], [-3.211, 3.61, -13.554], [-8.4, 3.278, -13.427], [-4.522, 4.936, -12.618], [-7.06, 4.663, -12.394], [-7.103, 2.078, -12.286], [-9.525, 4.608, -12.2], [-5.591, 3.415, -11.535], [-3.402, 1.139, -11.565], [-0.596, 2.058, -11.457], [-3.298, 3.225, -11.264], [-8.11, 0.615, -10.984], [-1.406, 4.457, -10.704], [-5.523, 0.442, -9.724], [-2.78, 0.287, -9.668], [-9.457, 5.073, -9.559], [-9.146, 2.872, -9.369], [-4.304, 3.208, -9.146], [-6.707, 2.447, -8.984], [-3.198, 0.101, -7.604], [-6.481, 5.322, -7.507], [-9.658, 5.203, -7.512], [-3.264, 3.304, -7.54], [0.034, 3.208, -7.494], [-6.504, 3.345, -7.227], [-1.575, 0.634, -6.642], [-4.759, 0.672, -6.538], [-8.118, 0.637, -6.518], [-1.63, 2.622, -6.626], [-8.135, 2.608, -6.432], [-4.84, 2.637, -6.452], [-4.852, 0.022, -4.679], [-4.851, 3.277, -4.619], [-1.622, 0.015, -4.715], [-1.623, 3.246, -4.736], [-8.095, 0.007, -4.651], [-8.107, 3.267, -4.607], [-6.478, 2.62, -3.74], [-6.478, 0.64, -3.74], [-3.239, 2.62, -3.74], [-3.239, 0.64, -3.74], [0.0, 2.62, -3.74], [0.0, 0.64, -3.74], [-3.239, 0.008, -1.87], [-3.239, 3.253, -1.87], [0.0, 0.008, -1.87], [0.0, 3.253, -1.87], [-6.478, 0.008, -1.87], [-6.478, 3.253, -1.87], [-4.858, 2.62, -0.935], [-4.858, 0.64, -0.935], [-1.619, 2.62, -0.935], [-1.619, 0.64, -0.935], [-8.097, 2.62, -0.935], [-8.097, 0.64, -0.935], [-1.619, 0.008, 0.935], [-1.619, 3.253, 0.935], [-8.097, 0.008, 0.935], [-8.097, 3.253, 0.935], [-4.858, 0.008, 0.935], [-4.858, 3.253, 0.935], [-3.239, 2.62, 1.87], [-3.239, 0.64, 1.87], [0.0, 2.62, 1.87], [0.0, 0.64, 1.87], [-6.478, 2.62, 1.87], [-6.478, 0.64, 1.87], [0.0, 0.008, 3.74], [0.0, 3.253, 3.74], [-6.478, 0.008, 3.74], [-6.478, 3.253, 3.74], [-3.239, 0.008, 3.74], [-3.239, 3.253, 3.74], [-1.612, 2.602, 4.619], [-1.612, 0.632, 4.669], [-8.105, 2.611, 4.648], [-8.1, 0.632, 4.694], [-4.862, 2.605, 4.646], [-4.862, 0.627, 4.702], [-1.551, 5.202, 6.512], [-8.137, 5.217, 6.551], [-4.886, 5.207, 6.57], [-1.586, 3.233, 6.5], [-8.153, 3.237, 6.542], [-4.883, 3.217, 6.575], [-3.203, 2.556, 7.287], [-6.544, 2.556, 7.366], [-3.206, 0.577, 7.388], [-0.034, 2.585, 7.483], [-6.511, 0.597, 7.51], [-9.717, 0.616, 7.569], [-2.754, 0.416, 9.272], [-6.634, 3.249, 9.294], [-3.021, 2.653, 9.295], [-0.14, 3.248, 9.379], [-6.879, 0.188, 9.413], [0.025, 0.181, 9.557], [-4.88, 0.786, 10.033], [-4.884, 2.819, 10.201], [-8.295, 2.614, 10.616], [-1.782, 3.447, 10.752], [-8.015, 0.065, 11.595], [-4.035, 0.28, 11.846], [-2.675, 1.943, 12.03], [-0.135, 2.706, 12.049], [-6.233, 3.628, 12.539], [-2.226, 4.538, 12.548], [-0.891, 0.91, 12.859], [-3.646, 3.089, 13.57], [-8.795, 3.477, 13.732], [-6.452, 1.065, 13.675], [-1.386, 2.536, 15.293], [-8.774, 0.773, 15.247], [-6.209, 3.628, 15.226], [-3.924, 0.56, 15.087], [-8.685, 3.322, 16.687], [-6.293, 0.868, 16.684], [-3.815, 3.171, 16.62], [-1.472, 0.001, 16.408], [-1.422, 3.056, 18.255], [-8.754, 0.626, 18.206], [-6.257, 3.36, 18.212], [-3.8, 0.55, 18.169], [-8.698, 3.226, 20.074], [-6.283, 0.737, 20.039], [-3.84, 3.142, 20.063], [-1.425, 0.483, 20.078], [-1.403, 3.088, 21.684], [-8.685, 0.585, 21.64], [-6.274, 3.468, 21.636], [-3.898, 0.446, 21.603], [-8.681, 3.187, 23.08], [-6.259, 0.911, 23.102], [-3.853, 3.004, 23.028], [-1.473, 0.488, 23.021]]}}], "notes_on_the_results": {"notes": ["in cell 1 one or more of the contact's atoms have at least four O neighbours, as in their oxide, which the mixed layer's thickness can miss; the barrier is that of this reacted interface", "at electron barriers under 0.37 eV the Fermi level is inside r²SCAN's own conduction band, whose electrons may hold the barrier up", "in its cell the two crystals have mixed, so the interface isn't abrupt: the barrier there is that of the mixed layer found, and not of the contact's own crystal and face, and the interface energy includes the heat of that reaction, as far as this thin cell and short search let it go", "the search could add or remove atoms at the chemical potentials given, as if from a reservoir, and the interface energy includes what that gained; had the two crystals been their only source, with pure elements left over, the same cells would give −2.41 J/m², or less if those elements reacted in turn"]}, "run_times": ["structure search with the learned potential PET-MAD, 3 runs (136 to 191 atoms): 374 to 843 s each on 16 vCPUs (AMD EPYC).", "r²SCAN relaxation in our DFT code (136 atoms): 515 s on 16 vCPUs (Intel Xeon).", "r²SCAN single point in our DFT code (136 atoms): 1,528 s on 16 vCPUs (Intel Xeon)."]}